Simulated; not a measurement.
{"formula": "Eu3In2P4", "space_group": "Pnnm", "property": "relaxed structure and ground state", "method": {"name": "vdW-DF-cx", "program": "VASP 6.6.1", "in_general": "The crystal is relaxed with density functional theory in VASP, a plane-wave PAW code, using vdW-DF-cx, a nonlocal van der Waals functional, with spin. DFT starts from a learned potential's guess (PET-MAD or PET-OMat) where that lies near the starting structure, and from the starting structure too where the guess goes far. A few collinear magnetic orders are tried wherever a moment survives, and the relaxation keeps the starting symmetry unless such an order lowers it. All this is at 0 K, for perfectly ordered crystals, without zero-point energy, spin–orbit coupling or a Hubbard U. VASP gives the energies, forces and stresses, and our own optimiser moves the atoms and the cell, with the stress corrected for the finite cutoff."}, "caution": "Some of these results are doubtful; see the notes after them.", "structure": {"cell": {"a": 6.387, "b": 15.79, "c": 4.269}, "sites": [["Eu", "2a", 0, 0, 0], ["Eu", "4g", 0.2962, 0.1969, 0], ["In", "4g", 0.1484, 0.41, 0], ["P", "4g", 0.2167, 0.8273, 0], ["P", "4g", 0.2525, 0.571, 0]], "relaxed_in": "vdW-DF-cx", "starting_structure": "a measured one from the Crystallography Open Database", "before_relaxation": {"space_group": "Pnnm", "cell": {"a": 6.699, "b": 16.097, "c": 4.271}, "sites": [["Eu", "2a", 0, 0, 0], ["Eu", "4g", 0.2901, 0.1985, 0], ["In", "4g", 0.1376, 0.4138, 0], ["P", "4g", 0.2395, 0.8324, 0], ["P", "4g", 0.2425, 0.5687, 0]]}}, "values": {"volume_Å3_per_atom": 23.92, "density_g_per_cm3": 6.24, "formation_energy_eV_per_atom": -0.923, "band_gap_eV": 0.0, "magnetic_order": "ferromagnetic", "net_spin_moment_μB_per_formula_unit": 20.9, "largest_atomic_spin_moment_μB": 6.7}, "measured": ["Measured at 90 K: a = 6.699 Å, b = 16.097 Å and c = 4.271 Å (Jiang et al., Inorganic Chemistry, 2005; COD 4309280). The relaxed volume is 6.5% smaller. In the measured cell, the relaxed fractional coordinates put every atom within 0.18 Å of its measured place."], "notes_on_the_results": {"notes": ["Relaxed Eu₃In₂P₄: space group Pnnm, 18 atoms in the primitive cell, 23.92 Å³ per atom, 6.24 g/cm³", "Neighbours: Eu1 has 6 P (4 at 2.88 and 2 at 3.06 Å), 4 In at 3.41 Å and 2 Eu at 3.64 Å [EuP₆ octahedron, angles 84 to 96°]. Eu2 has 6 P at 2.93 to 3.30 Å, 3 In (1 at 3.49 and 2 at 3.53 Å) and 1 Eu at 3.64 Å [EuP₆ octahedron, uneven bonds, angles 79 to 96°]. In has 4 P (1 at 2.58, 1 at 2.63 and 2 at 2.65 Å), 5 Eu (2 at 3.41, 1 at 3.49 and 2 at 3.53 Å) and 1 In at 3.42 Å [InP₄ tetrahedron, angles 98 to 113°]. P1 has 2 In at 2.65 Å (108° apart) and 5 Eu at 2.97 to 3.30 Å. P2 has 2 In at 2.58 and 2.63 Å and 4 Eu (2 at 2.88 and 2 at 2.93 Å).", "Formation energy: −0.923 eV per atom, from bcc Eu (space group Im-3m, antiferromagnetic in vdW-DF-cx), tetragonal In (space group I4/mmm) and black P (space group Cmce; measured enthalpies usually start from red P or else from white P, which lies higher).", "Magnetism: ferromagnetic, with a net moment of 20.90 μB per formula unit (μ₀M = 1.131 T). The moments within atomic spheres, whose radii are about 0.4 of each atom's shortest bond and so grow with it, are Eu1 6.63, Eu2 6.70, P2 −0.04 μB.", "This is the lowest state found from 11 collinear starts. On the structure relaxed from parallel spins, rougher runs with fewer k-points give the states these energies in meV per Eu, by the share of pairs that are opposed: parallel, 0; none of Eu1–Eu2 at 3.64 Å and all of Eu2–Eu2 at 4.19 Å, +14.0; half of Eu1–Eu2 at 3.64 Å and all of Eu2–Eu2 at 4.19 Å, +18.0; all of Eu1–Eu2 at 3.64 Å and none of Eu2–Eu2 at 4.19 Å, +20. With each relaxed and with the full k-points, the best other state lies 12.6 meV per Eu higher. The list leaves out further states, from +19.6 up.", "Band gap (vdW-DF-cx): none, as the valence and conduction bands overlap, by at least 0.31 eV. The density of states at the Fermi level, averaged over about 0.1 eV, is 0.27 per eV per atom. Its spin polarisation is 64%, in favour of the majority spin. It isn't a half-metal: the minority spin has a gap of 0.82 eV, but the Fermi level lies 0.20 eV above it. But vdW-DF-cx puts europium's filled 4f states too high, which often closes a gap, and makes what is said of the two spins unreliable. The electrons here nearly fill whole bands, so the real crystal may well be a semiconductor."], "on_the_method": {"caveats": ["The density of states at the Fermi level, averaged over about 0.1 eV, is 0.27 per eV per atom. Its spin polarisation is 64%, in favour of the majority spin. It isn't a half-metal: the minority spin has a gap of 0.82 eV, but the Fermi level lies 0.20 eV above it. But vdW-DF-cx puts europium's filled 4f states too high, which often closes a gap, and makes what is said of the two spins unreliable."]}}, "run_times": {"this_calculation": ["VASP, vdW-DF-cx single point, 14 runs (spin-polarised): from 3.2 min (18 atoms, 12 k-points, light settings) to 5.5 h (72 atoms, 16 k-points, light settings) on 32 vCPUs, summing to 9.5 h.", "The learned potential PET-OMat, finite-difference Hessian to precondition DFT's relaxation, 2 runs (18 atoms): 13 to 16 s each on 4 vCPUs.", "VASP, vdW-DF-cx relaxation, 2 runs (18 atoms, spin-polarised): 31 min (112 k-points, 3 steps) and 1.8 h (48 k-points, 6 steps) on 32 vCPUs.", "VASP, vdW-DF-cx single point with band energies (18 atoms, 112 k-points, bands at 96 k-points, spin-polarised): 67 min on 32 vCPUs (AMD EPYC).", "Together these used 416 vCPU-hours."]}}